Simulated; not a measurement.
{"formula": "BeZnGe2As4", "space_group": "I-4", "property": "point defect", "of": {"defect": "Zn on Be's site"}, "method": {"name": "HSE06 supercell at one k-point, with the atoms held where r²SCAN left them after a search in PBEsol, and corrected for its size", "program": "VASP 6.6.1, with our DFT code for the band gap and the permittivities, and pydefect 0.10.1 for the correction"}, "notes": ["Charges from +2 to −2 were calculated, in a supercell of 48 atoms whose images lie 10.3 Å apart. There, at one mean-value k-point, away from Γ, VASP relaxed 15 defect structures with PBEsol, and then, with r²SCAN, the best at each charge that the defect held. A relaxation stops, often at its first step in the second functional, once it is predicted to gain under 4 meV more in the first or 8 meV in the second, and that gain is counted. One that runs out of steps may have up to 50 meV left. The size correction (after Kumagai and Oba) uses a static permittivity of 13.4 to 13.7 by axis.", "VASP then ran HSE06 on one of the defect's structures and on the perfect cell, with the atoms held. Those are the states that were stable in r²SCAN or might become so, and the hybrid hasn't tested any other charge. The valence-band top is the perfect cell's highest level, moved by r²SCAN's step from its k-point to the true top, and the gap of 1.3 eV is HSE06's by our DFT code.", "An electron that might trap itself beside it wasn't sought. Only the nearest neighbours are listed, so longer bonds may be left out."], "values": {"host_band_gap_eV": 1.3, "stable_charges": [0], "transition_levels": []}, "structure": {"cell": {"a": 5.53, "c": 11.049}, "sites": [["Be", "2a", 0, 0, 0], ["Zn", "2c", 0, 0.5, 0.25], ["Ge", "2b", 0, 0, 0.5], ["Ge", "2d", 0, 0.5, 0.75], ["As", "8g", 0.2363, 0.2369, 0.12]], "relaxed_in": "r²SCAN", "starting_structure": "a calculated one from the Open Quantum Materials Database"}, "ground_state": {"method": "r²SCAN", "program": "our DFT code", "energy_above_hull_meV_per_atom": 9, "magnetic_order": "none"}, "notes_on_the_results": {"notes": ["The defect is neutral at every Fermi level, with no level found in the gap. No positive state was found to be stable in the gap. No negative state was found to be stable in the gap.", "Counting from the valence-band top, the study from r²SCAN's energies, in the same gap, has no level in the gap.", "At a charge of 0, it has 4 As at 2.43 Å, where Be had 4 As at 2.28 Å.", "The remaining notes are on the crystal's structure and ground state.", "At its size, the gap in r²SCAN is typically 20 to 40% too narrow, by our tests, and can be under half the real one."], "on_the_method": {"known_error": "This sort of defect wasn't checked systematically, but donors' levels deeper than 0.1 eV were 0.3 eV from measured ones on average, and anion vacancies' 0.5 eV."}}, "run_times": {"this_property": ["Our DFT code, r²SCAN single point (8 atoms, 4×4×4 k-mesh): 8 s on 4 vCPUs (AMD EPYC).", "Our DFT code, HSE06 single point with band energies (8 atoms, 5×5×5 k-mesh, bands at 3 k-points): 98 s on 16 vCPUs (AMD EPYC).", "Our DFT code, r²SCAN single point with band energies (8 atoms, 128 k-points, bands at 4 k-points): 11 s on 4 vCPUs (AMD EPYC).", "Our DFT code, r²SCAN DFPT Γ-point phonons, permittivity and Born charges with their ground state (8 atoms, 128 k-points, 432-point k-mesh for the density and further k-points of its own for the field's response): 2.1 min on 16 vCPUs (AMD EPYC).", "pydefect, finite-size charge corrections, 12 runs: 2 to 3 s each on 4 vCPUs (AMD EPYC), summing to 28 s.", "Its runs, timed or not, include those on the perfect crystal, and the semilocal search for the defect's structures."]}}